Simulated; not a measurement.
{"reaction": "MgEt2 → MgHEt + C2H4", "what": "β-Hydride elimination from Et in diethylmagnesium, in the gas", "ligands": {"Et": "ethyl"}, "about": "Each species is calculated as one uncharged molecule in vacuum, in its lowest form found, whatever its form in a real solid, liquid or vapour. Molecules are chosen to fill series, and some have never been made.", "series": ["β-Hydride elimination from Et in MEt2, in the gas", "β-Hydride elimination from X in MgX2, in the gas"], "method": {"program": "The DFT code, in Gaussian basis sets, with all electrons and scalar relativity (X2C).", "structures": "Shapes, conformers and spins were searched with the learned potential OrbMol-v2. The lowest few of each spin were then relaxed in PBE0-D3(BJ), which also gave the harmonic vibrations. That used x2c-TZVPPall on C and H, and the energies' basis on other atoms.", "energies": "Single points on those structures, each with a search for lower electronic states, in x2c-TZVPPall (quadruple zeta from K on) with added diffuse functions, and with no counterpoise correction. Open shells are unrestricted, and so is a singlet where that lowers it. Each species has the spin that is lowest in ωB97M-V, which is the main method. ωB97M(2) is a double hybrid.", "CCSD(T)": "On restricted Hartree–Fock orbitals, in x2c-TZVPPall, plus MP2's change on going to x2c-QZVPPall with added diffuse functions. Hf to Hg instead have cc-pwCVTZ-PP and cc-pwCVQZ-PP, with core potentials. The valence is correlated, with any shells just under it, and the rest is frozen. It isn't extrapolated to a complete basis.", "thermal_terms": "An ideal gas at 1 bar, of rigid rotors with PBE0-D3(BJ)'s unscaled harmonic vibrations. The entropy of modes under about 100 cm⁻¹ is damped by Grimme's formula. Only one conformer counts, so entropies and free energies of floppy molecules are rough. All the methods share these terms, and the spin–orbit shift.", "charges_and_bond_orders": "Intrinsic charges and spin populations come from the DFT code's own form of intrinsic atomic orbitals, and bond orders are Wiberg–Mayer indices in similar orbitals.", "spin_orbit_coupling": "Only degenerate radicals' first-order lowering is counted, from their PBE0 orbitals, or for a free atom from the DFT code's built-in PBE atom."}, "check_against_measurements": "This kind of step is unchecked, as the check had no such case. On 16 measured enthalpies of reductive elimination (of H2, CH4, SiH4 or a halogen, mostly from groups 13 and 14), ωB97M-V is off by a mean of 11 kJ/mol (3.7%), and passes the marks that were set beforehand.", "check_of_the_search": "Of 139 random reactions that were searched again, with 2.5 times the effort and other random starts, 0 of 263 species and 2 of 32 saddles came out over 4 kJ/mol lower. The largest fall in a barrier was 41 kJ/mol (13%). The reaction enthalpies moved by a mean of 0.1 kJ/mol (0.04%). That leaves out 1 whose repeat hadn't ended.", "products_less_reactants": {"enthalpy_at_298_K_kJ_per_mol": {"ωB97M-V": 93.5, "PBE0-D3(BJ)": 108.6, "r²SCAN-D4": 99.9, "ωB97M(2)": 96.0, "CCSD(T)": 93.0}, "agreement": "The 5 values agree on its sign. They span 16 kJ/mol, or 17% of ωB97M-V's.", "its_parts_kJ_per_mol": {"ωB97M-V electronic energy": 111.5, "spin–orbit shift": 0.0, "PBE0-D3(BJ) zero-point energy": -19.5, "heating to 298 K": 1.5}, "PBE0-D3(BJ)_entropy_at_298_K_J_per_mol_K": 139, "ωB97M-V_Gibbs_energy_at_1_bar_kJ_per_mol": {"298 K": 52, "500 K": 21, "700 K": -9}, "D3(BJ)_dispersion's_part_of_PBE0's_value_kJ_per_mol": 5.4}, "barrier": {"path": "One step, in the reactant's spin, in which a hydrogen moves from the ligand's β carbon to the centre, through a four-membered ring. No other mechanism was searched, and one may be faster.", "search": "It's the lowest found in 24 tries with the learned potential OrbMol-v2, refined in PBE0-D3(BJ). Only the potential's own saddle, which lies close by, was followed downhill to both sides.", "check_against_measurements": "This reaction counts as unchecked, as the check had too few cases like it. A check on 9 measured activation energies (of β-hydride elimination from alkyls of B, Al and Ga, and of the decay of SiH4, Si2H6 and GeH4) missed its marks, as only 5 gave a saddle in PBE0. With ωB97M-V added for such saddles, 9 of the same cases give one, and ωB97M-V is off by a mean of 10 kJ/mol (6.3%), and most on Si2H6, whose saddle lies under its products. Its changes between like molecules are 83% off, and too few are clear for a verdict.", "from_the_separate_reactants_to_the_saddle_without_tunnelling": {"enthalpy_at_298_K_kJ_per_mol": {"ωB97M-V": 136.5, "PBE0-D3(BJ)": 130.0, "r²SCAN-D4": 114.6, "ωB97M(2)": 142.4, "CCSD(T)": 138.1}, "agreement": "The 5 values agree on its sign. They span 28 kJ/mol, or 20% of ωB97M-V's.", "its_parts_kJ_per_mol": {"ωB97M-V electronic energy": 151.7, "spin–orbit shift": 0.0, "PBE0-D3(BJ) zero-point energy": -13.7, "heating to 298 K": -1.5}, "PBE0-D3(BJ)_entropy_at_298_K_J_per_mol_K": -12, "ωB97M-V_Gibbs_energy_at_1_bar_kJ_per_mol": {"298 K": 140, "500 K": 142, "700 K": 144}, "D3(BJ)_dispersion's_part_of_PBE0's_value_kJ_per_mol": -1.5}, "saddle_in_PBE0-D3(BJ)": {"imaginary_wavenumber_cm⁻¹": 714, "breaking": [{"bond": "C–H", "length_Å": 1.733, "order": 0.4}, {"bond": "Mg–C", "length_Å": 2.258, "order": 0.1}], "forming": [{"bond": "Mg–H", "length_Å": 1.799, "order": 0.15}], "moving_hydrogen's_intrinsic_charge_e": -0.47, "centre's_intrinsic_charge_e": 1.48, "atoms_Å": "Mg 0.000 0.000 0.000; C -1.500 -0.577 1.749; C -0.850 0.628 1.995; H -2.532 -0.588 1.424; H -1.200 -1.479 2.268; H -1.108 -1.392 0.270; H 0.012 0.659 2.652; H -1.347 1.568 1.789; C 2.232 2.002 -0.739; C 1.400 0.855 -1.310; H 1.605 2.831 -0.397; H 2.827 1.687 0.122; H 2.934 2.419 -1.471; H 0.854 1.195 -2.198; H 2.057 0.055 -1.669"}}, "rates": {"method": "Transition-state theory for this one path, with no tunnelling or recrossing. It's capped where the step or its reverse would outrun the collisions of hard spheres 5 Å across. It's the forward rate alone, in the high-pressure limit, so a small molecule at a reactor's pressure can be far slower, and a surface far faster. The rates aren't checked against measurements, and an error of 10 kJ/mol changes one 8-fold at 300 °C. The methods share their entropies, whose error can be tenfold too, and isn't in the spread.", "200 °C": {"log10_of_the_rate_per_s": {"ωB97M-V": -2.7, "PBE0-D3(BJ)": -2.0, "r²SCAN-D4": -0.3, "ωB97M(2)": -3.3, "CCSD(T)": -2.8}, "spread_across_methods_in_powers_of_ten": 3.1, "in_ωB97M-V": {"set_by": "the saddle", "ΔH_kJ_per_mol": 136, "log10_of_the_prefactor_of_exp(−ΔH/RT)_per_s": 12.4}}, "300 °C": {"log10_of_the_rate_per_s": {"ωB97M-V": 0.0, "PBE0-D3(BJ)": 0.6, "r²SCAN-D4": 2.0, "ωB97M(2)": -0.5, "CCSD(T)": -0.1}, "spread_across_methods_in_powers_of_ten": 2.5, "in_ωB97M-V": {"set_by": "the saddle", "ΔH_kJ_per_mol": 136, "log10_of_the_prefactor_of_exp(−ΔH/RT)_per_s": 12.5}}, "400 °C": {"log10_of_the_rate_per_s": {"ωB97M-V": 2.0, "PBE0-D3(BJ)": 2.5, "r²SCAN-D4": 3.7, "ωB97M(2)": 1.5, "CCSD(T)": 1.9}, "spread_across_methods_in_powers_of_ten": 2.2, "in_ωB97M-V": {"set_by": "the saddle", "ΔH_kJ_per_mol": 136, "log10_of_the_prefactor_of_exp(−ΔH/RT)_per_s": 12.6}}}, "species": [{"species": "MgEt2", "name": "diethylmagnesium", "formula": "C4H10Mg", "spin": "singlet", "starts_relaxed": {"by the learned potential": 32, "by DFT, until clearly higher": 2}, "in_PBE0-D3(BJ)": {"bonds_to_the_centre": [{"ligand": "Et", "count": 2, "distances_Å": {"Mg–C": 2.104}, "bond_order": 0.49, "relaxed_force_constant_N_per_m": 148, "ligand's_intrinsic_charge_e": -0.68}], "angles_degrees": {"C–Mg–C": [179]}, "centre's_charge_e": {"intrinsic": 1.35, "Bader": 1.53}, "dipole_moment_D": 0.41, "highest_filled_level_eV": -5.89, "orbital_gap_eV": 5.23, "zero_point_energy_kJ_per_mol": 333.1, "entropy_at_298_K_J_per_mol_K": 377, "strongest_harmonic_infrared_bands_[cm⁻¹,km/mol]": [[555, 92], [591, 61], [3009, 221], [3064, 84], [3086, 102]], "atoms_Å": "Mg 0.000 0.000 0.000; C -1.788 -1.910 1.653; C -1.390 -0.438 1.518; H -2.243 -2.298 0.736; H -2.513 -2.083 2.457; H -0.928 -2.551 1.867; H -0.984 -0.080 2.473; H -2.287 0.170 1.351; C 1.889 -0.811 -2.314; C 1.393 0.403 -1.524; H 2.386 -1.544 -1.671; H 1.071 -1.339 -2.812; H 2.610 -0.544 -3.096; H 2.249 0.924 -1.079; H 0.950 1.132 -2.214"}}, {"species": "MgHEt", "name": "ethylhydridomagnesium", "formula": "C2H6Mg", "spin": "singlet", "starts_relaxed": {"by the learned potential": 24, "by DFT, until clearly higher": 1}, "in_PBE0-D3(BJ)": {"bonds_to_the_centre": [{"ligand": "H", "count": 1, "distances_Å": {"Mg–H": 1.712}, "bond_order": 0.53, "relaxed_force_constant_N_per_m": 145, "ligand's_intrinsic_charge_e": -0.61}, {"ligand": "Et", "count": 1, "distances_Å": {"Mg–C": 2.098}, "bond_order": 0.46, "relaxed_force_constant_N_per_m": 152, "ligand's_intrinsic_charge_e": -0.68}], "angles_degrees": {"C–Mg–H": [180]}, "centre's_charge_e": {"intrinsic": 1.29, "Bader": 1.53}, "dipole_moment_D": 0.55, "highest_filled_level_eV": -6.34, "orbital_gap_eV": 5.82, "zero_point_energy_kJ_per_mol": 179.4, "entropy_at_298_K_J_per_mol_K": 297, "strongest_harmonic_infrared_bands_[cm⁻¹,km/mol]": [[307, 163], [340, 236], [543, 112], [1596, 303], [3011, 99]], "atoms_Å": "Mg 0.000 0.000 0.000; H -0.786 -0.467 1.447; C 0.833 -0.404 -2.954; C 0.951 0.573 -1.780; H 1.347 -0.048 -3.854; H 1.261 -1.383 -2.718; H -0.208 -0.580 -3.239; H 0.552 1.550 -2.077; H 2.010 0.758 -1.564"}}, {"species": "C2H4", "name": "ethylene", "formula": "C2H4", "smiles": "C=C", "spin": "singlet"}], "run_times": ["search over shapes, conformers and spins, with the learned potential OrbMol-v2, 3 runs (6 to 15 atoms): 14 to 70 s each on 4 vCPUs (AMD EPYC).", "PBE0-D3(BJ) relaxations and vibrations, in the DFT code, 3 runs (6 to 15 atoms): 10 to 75 s each on 4 vCPUs (AMD EPYC).", "single points in four functionals, with PBE0's charges and bond orders, in the DFT code, 4 runs (6 to 15 atoms): 17 to 119 s each on 4 vCPUs (AMD EPYC).", "CCSD(T) in a triple-zeta basis, and MP2 in a quadruple-zeta one, in the DFT code, 2 runs (15 atoms): 53 to 61 s each on 16 vCPUs (AMD EPYC).", "CCSD(T) in a triple-zeta basis, and MP2 in a quadruple-zeta one, in the DFT code (9 atoms): 18 s on 8 vCPUs (AMD EPYC).", "CCSD(T) in a triple-zeta basis, and MP2 in a quadruple-zeta one, in the DFT code (6 atoms): 5 s on 4 vCPUs (AMD EPYC).", "search for the saddle point, with the learned potential OrbMol-v2 (15 atoms): 203 s on 4 vCPUs (AMD EPYC).", "PBE0-D3(BJ) saddle search and vibrations, in the DFT code (15 atoms): 89 s on 4 vCPUs (AMD EPYC)."]}